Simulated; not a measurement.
{"formula": "Y3AgC", "space_group": "Pnma", "property": "Bader charges", "method": {"name": "r²SCAN, with Bader's analysis of the density", "program": "our DFT code", "known_error": "In our tests on over 100 crystals, our DFT code's and VASP's mean charges of an element differed by 0.01 e in the median, and by about 0.3 e at most, in perchlorates, where our DFT code's match a calculation with all the electrons."}, "notes": ["Sites are numbered by element in the order of the structure's list, and are given only where an element's atoms differ by 0.05 e or more.", "A Bader charge is not an oxidation state: in a salt it's usually smaller, and in an alloy it also counts how the atoms share the space.", "Our own script averages the atoms' charges, and gives any maximum of the density on a bond between two like atoms of a non-metal or metalloid to those atoms.", "Electrons between the atoms, as in an electride, count as an atom's unless the density has a maximum there.", "The remaining notes are on the crystal's structure and ground state.", "r²SCAN can give a metal moments that are too large, or that the real one lacks, and can choose the wrong order."], "structure": {"cell": {"a": 9.033, "b": 3.681, "c": 14.052}, "sites": [["Y", "4c", 0.0031, 0.25, 0.1015], ["Y", "4c", 0.1849, 0.25, 0.5261], ["Y", "4c", 0.3014, 0.25, 0.8095], ["Ag", "4c", 0.4148, 0.25, 0.1848], ["C", "4c", 0.1643, 0.25, 0.9564]], "relaxed_in": "r²SCAN", "starting_structure": "a calculated one from the Alexandria database"}, "values": {"mean_charges_e": {"Y": 1.49, "Ag": -2.04, "C": -2.42}, "charges_of_unlike_sites_e": {"Y1": 1.51, "Y2": 1.44, "Y3": 1.5}, "mean_basin_volumes_Å3": {"Y": 18.9, "Ag": 38.9, "C": 21.1}}, "ground_state": {"method": "r²SCAN", "program": "our DFT code", "energy_above_hull_meV_per_atom": 29, "magnetic_order": "ferromagnetic", "kind_of_order_is_decided_in_this_method": false}, "run_times": {"this_property": ["Our DFT code, r²SCAN single point with Bader charges (20 atoms, 198 k-points, spin-polarised): 85 s on 16 vCPUs (AMD EPYC)."]}}